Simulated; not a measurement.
{"formula": "Ba3MgIr2O9", "space_group": "P6_3/mmc", "property": "electric field gradients and quadrupole couplings", "method": {"name": "r²SCAN", "program": "dft", "known_error": "These runs use the DFT code's usual PAW data, as the ground state did."}, "notes": ["The gradients are for atoms at rest. Vzz is the tensor's principal value of largest size. A coupling is the size of eQVzz/h, for the isotope's tabulated quadrupole moment Q (Stone, IAEA, INDC(NDS)-0833, 2021). A site's number counts its element's sites in the structure's order.", "Spin–orbit coupling is left out, which can move the gradients at and beside Ir. In our tests it moved some heavy elements' by next to nothing, and Bi's in Bi₂Se₃ by over half.", "The gradient at Ir depends on how its open d shell is filled, which spin–orbit coupling, left out here, can change. In our tests on four salts of Fe with nearly degenerate d orbitals, the splittings were mostly 1.6 to 3 times too large.", "The remaining notes are on the crystal's structure and ground state.", "Without a U, r²SCAN can turn an insulating oxide or halide with moments into a metal.", "The magnetic orders were compared without spin–orbit coupling, which is strong on Ir, and can change which is lowest.", "r²SCAN can give a metal moments that are too large, or that the real one lacks, and can choose the wrong order."], "caution": "Some of these results are doubtful; see the notes after them.", "values": {"sites": {"Ba1": {"Vzz_1e21_V_per_m2": 1.49, "asymmetry": 0.54, "isotope": "137Ba", "quadrupole_coupling_size_MHz": 8.48, "highest_NQR_line_MHz": 4.45}, "Ba2": {"Vzz_1e21_V_per_m2": 4.07, "asymmetry": 0.11, "isotope": "137Ba", "quadrupole_coupling_size_MHz": 23.2, "highest_NQR_line_MHz": 11.6}, "Mg": {"Vzz_1e21_V_per_m2": 0.23, "asymmetry": 0.16, "isotope": "25Mg", "quadrupole_coupling_size_MHz": 1.1, "highest_NQR_line_MHz": 0.327}, "Ir": {"Vzz_1e21_V_per_m2": 20.2, "asymmetry": 0.04, "Vzz_axis": "along c", "isotope": "191Ir", "quadrupole_coupling_size_MHz": 399, "highest_NQR_line_MHz": 200}, "O1": {"Vzz_1e21_V_per_m2": -7.14, "asymmetry": 0.14, "isotope": "17O", "quadrupole_coupling_size_MHz": 4.42, "highest_NQR_line_MHz": 1.32}, "O2": {"Vzz_1e21_V_per_m2": 9.05, "asymmetry": 0.17, "isotope": "17O", "quadrupole_coupling_size_MHz": 5.6, "highest_NQR_line_MHz": 1.67}}}, "structure": {"cell": {"a": 5.759, "c": 14.18}, "sites": [["Ba", "2b", 0, 0, 0.25], ["Ba", "4f", "1/3", "2/3", 0.0849], ["Mg", "2a", 0, 0, 0], ["Ir", "4f", "1/3", "2/3", 0.6602], ["O", "6h", 0.5099, 0.0198, 0.25], ["O", "12k", 0.1728, 0.3456, 0.5832]], "relaxed_in": "r²SCAN", "starting_structure": "a calculated one from the Materials Project"}, "ground_state": {"method": "r²SCAN", "program": "dft", "energy_above_hull_meV_per_atom": 6, "magnetic_order": "antiferromagnetic"}, "notes_on_the_results": {"notes": ["Among the atoms of Ir, Vzz lies along 2 different directions.", "By Löwdin's projections in the DFT code, Ir's d orbitals hold 6.85 electrons, and dxy + dx²−y² − (dxz + dyz)/2 − dz² is +0.26, with z along the axis of Vzz. These counts move charge from anions to cations, so they compare only between sites with like neighbours, and to about 0.03 electron. A positive imbalance makes Vzz more positive, but uneven p orbitals, which aren't counted, often outweigh it.", "The gradient at Ir is less sure than the known error says.", "At Ba1, Ba2, Mg, O1 and O2, a coarser mesh of k-points may change the gradient by up to a quarter, or by 0.04 × 10²¹ V/m² where it is small.", "The gradients are those of the magnetic state, whose order, uneven filling of the orbitals or slight distortion can give a site a gradient or an asymmetry that the structure's symmetry forbids. Where it makes a site's atoms differ, the largest is given. Vzz runs from −7.14 to −6.86 at O1. An NQR line leaves out the hyperfine field of that order, which would split it.", "The remaining notes are on the crystal's structure and ground state.", "By the formula's charges, its Ir has four 5d electrons, and in an octahedron spin–orbit coupling usually leaves such an ion with no moment (J = 0). So the real crystal may well have no moments on Ir, and no order of them. In our tests K₂OsBr₆ and Ba₂YIrO₆ kept their moments even with the coupling, though both are really non-magnetic (Warzanowski et al., doi:10.1103/PhysRevB.108.125120, 2023; and Hammerath et al., arXiv:1707.06027, 2017)."]}, "run_times": {"this_property": ["r²SCAN single point with electric field gradients (60 atoms, 126 k-points, spin-polarised): 2.8 min on 16 vCPUs (Intel Xeon).", "r²SCAN single point with electric field gradients on a coarser k-mesh as a check (60 atoms, 60 k-points, spin-polarised): 3.6 min on 16 vCPUs (Intel Xeon).", "r²SCAN single point (60 atoms, 200 k-points, spin-polarised): 9.5 min on 16 vCPUs (AMD EPYC).", "Together these used 4.2 vCPU-hours."]}}